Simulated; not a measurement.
{"series": "Ions by the loss of H from GeHₙ(OH), in the gas", "what_changes": "the number of H ligands, n", "about": "These values are gathered from the members' own records, and the series may have further members that aren't given here. A pair of members is compared in the methods that have both. The methods disagree on it if two put it in opposite orders, each by more than any stated margin, and it's otherwise too close to tell if one is within that margin. Signs are counted likewise. A percentage is null where the mean size is within the margin. Agreement between methods doesn't show that they're right.", "quantities": [{"quantity": "the threshold at 0 K of dissociative attachment, with the electron on what is lost, in eV", "methods_and_checks": ["A threshold is the least energy that an electron has to bring for the parts at rest, with no barrier or resonance calculated, and a negative one means that the step gives out energy. Single points in PySCF, in a triple-zeta basis with diffuse functions (quadruple zeta for CCSD(T)), on ωB97X-D3(BJ) structures, with a shared spin–orbit shift and, unless the value is vertical, zero-point energy. A member may never have been made. Each ion has the lowest form that any start reached. Other isomers weren't searched for, and may lie lower. Thresholds of attachment aren't checked against measurements."], "members": [{"member": "e⁻ + GeH(OH) → Ge(OH) + H⁻", "ωB97M-V": 2.08, "PBE0-D3(BJ)": 2.17, "r²SCAN-D4": 2.12, "B2GP-PLYP-D3(BJ)": 2.27, "CCSD(T)": 2.16}, {"member": "e⁻ + GeH2(OH) → GeH(OH) + H⁻", "ωB97M-V": 0.97, "PBE0-D3(BJ)": 1.23, "r²SCAN-D4": 1.25, "B2GP-PLYP-D3(BJ)": 1.24, "CCSD(T)": 1.06}, {"member": "e⁻ + GeH3(OH) → GeH2(OH) + H⁻", "ωB97M-V": 2.71, "PBE0-D3(BJ)": 2.79, "r²SCAN-D4": 2.7, "B2GP-PLYP-D3(BJ)": 2.95, "CCSD(T)": 2.84}], "agreement": {"margin": 0.05, "all methods": {"on_each_member's_sign": {"agree": 3, "disagree": 0}, "on_each_pair's_order": {"agree": 3, "disagree": 0}}, "PBE0-D3(BJ) against ωB97M-V": {"on_each_member's_sign": {"agree": 3, "disagree": 0}, "on_each_pair's_order": {"agree": 3, "disagree": 0}, "mean_difference": 0.143, "mean_absolute_difference_as_percent_of_the_mean_size": 7.5, "mean_absolute_difference_in_changes_between_members_as_percent_of_their_mean_size": 10.3}, "r²SCAN-D4 against ωB97M-V": {"on_each_member's_sign": {"agree": 3, "disagree": 0}, "on_each_pair's_order": {"agree": 3, "disagree": 0}, "mean_difference": 0.103, "mean_absolute_difference_as_percent_of_the_mean_size": 5.7, "mean_absolute_difference_in_changes_between_members_as_percent_of_their_mean_size": 16.7}, "B2GP-PLYP-D3(BJ) against ωB97M-V": {"on_each_member's_sign": {"agree": 3, "disagree": 0}, "on_each_pair's_order": {"agree": 3, "disagree": 0}, "mean_difference": 0.233, "mean_absolute_difference_as_percent_of_the_mean_size": 12.2, "mean_absolute_difference_in_changes_between_members_as_percent_of_their_mean_size": 4.6}, "CCSD(T) against ωB97M-V": {"on_each_member's_sign": {"agree": 3, "disagree": 0}, "on_each_pair's_order": {"agree": 3, "disagree": 0}, "mean_difference": 0.1, "mean_absolute_difference_as_percent_of_the_mean_size": 5.2, "mean_absolute_difference_in_changes_between_members_as_percent_of_their_mean_size": 2.9}}}, {"quantity": "the threshold at 0 K of dissociative ionisation, in eV", "methods_and_checks": ["A threshold is the least energy that an electron has to bring for the parts at rest, with no barrier or resonance calculated, and a negative one means that the step gives out energy. Single points in PySCF, in a triple-zeta basis with diffuse functions (quadruple zeta for CCSD(T)), on ωB97X-D3(BJ) structures, with a shared spin–orbit shift and, unless the value is vertical, zero-point energy. A member may never have been made. Each ion has the lowest form that any start reached. Other isomers weren't searched for, and may lie lower. The check that follows covers only the members that are marked as within it. On 16 measured thresholds of dissociative ionisation (of halomethanes, three hydrides and three carbonyls), ωB97M-V is off by a mean of 0.25 eV (2.1%), which passes the limit of 3% that was set beforehand, as do its trends."], "members": [{"member": "e⁻ + GeH(OH) → Ge(OH)⁺ + H + 2 e⁻", "ωB97M-V": 9.62, "PBE0-D3(BJ)": 9.67, "r²SCAN-D4": 9.77, "B2GP-PLYP-D3(BJ)": 9.6, "CCSD(T)": 9.76}, {"member": "e⁻ + GeH2(OH) → GeH(OH)⁺ + H + 2 e⁻", "ωB97M-V": 10.74, "PBE0-D3(BJ)": 10.75, "r²SCAN-D4": 10.83, "B2GP-PLYP-D3(BJ)": 10.72, "CCSD(T)": 10.88}, {"member": "e⁻ + GeH3(OH) → GeH2(OH)⁺ + H + 2 e⁻", "ωB97M-V": 10.95, "PBE0-D3(BJ)": 10.93, "r²SCAN-D4": 11.02, "B2GP-PLYP-D3(BJ)": 10.92, "CCSD(T)": 11.05}], "agreement": {"margin": 0.05, "all methods": {"on_each_member's_sign": {"agree": 3, "disagree": 0}, "on_each_pair's_order": {"agree": 3, "disagree": 0}}, "PBE0-D3(BJ) against ωB97M-V": {"on_each_member's_sign": {"agree": 3, "disagree": 0}, "on_each_pair's_order": {"agree": 3, "disagree": 0}, "mean_difference": 0.0133, "mean_absolute_difference_as_percent_of_the_mean_size": 0.3, "mean_absolute_difference_in_changes_between_members_as_percent_of_their_mean_size": 5.3}, "r²SCAN-D4 against ωB97M-V": {"on_each_member's_sign": {"agree": 3, "disagree": 0}, "on_each_pair's_order": {"agree": 3, "disagree": 0}, "mean_difference": 0.103, "mean_absolute_difference_as_percent_of_the_mean_size": 1.0, "mean_absolute_difference_in_changes_between_members_as_percent_of_their_mean_size": 6.0}, "B2GP-PLYP-D3(BJ) against ωB97M-V": {"on_each_member's_sign": {"agree": 3, "disagree": 0}, "on_each_pair's_order": {"agree": 3, "disagree": 0}, "mean_difference": -0.0233, "mean_absolute_difference_as_percent_of_the_mean_size": 0.2, "mean_absolute_difference_in_changes_between_members_as_percent_of_their_mean_size": 0.8}, "CCSD(T) against ωB97M-V": {"on_each_member's_sign": {"agree": 3, "disagree": 0}, "on_each_pair's_order": {"agree": 3, "disagree": 0}, "mean_difference": 0.127, "mean_absolute_difference_as_percent_of_the_mean_size": 1.2, "mean_absolute_difference_in_changes_between_members_as_percent_of_their_mean_size": 3.0}}}, {"quantity": "the threshold at 0 K of dissociative attachment, with the electron on what remains, in eV", "methods_and_checks": ["A threshold is the least energy that an electron has to bring for the parts at rest, with no barrier or resonance calculated, and a negative one means that the step gives out energy. Single points in PySCF, in a triple-zeta basis with diffuse functions (quadruple zeta for CCSD(T)), on ωB97X-D3(BJ) structures, with a shared spin–orbit shift and, unless the value is vertical, zero-point energy. A member may never have been made. Each ion has the lowest form that any start reached. Other isomers weren't searched for, and may lie lower. Thresholds of attachment aren't checked against measurements."], "members": [{"member": "e⁻ + GeH(OH) → Ge(OH)⁻ + H", "ωB97M-V": 2.31, "PBE0-D3(BJ)": 2.08, "r²SCAN-D4": 2.05, "B2GP-PLYP-D3(BJ)": 2.24, "CCSD(T)": 2.28}, {"member": "e⁻ + GeH2(OH) → GeH(OH)⁻ + H", "ωB97M-V": 1.21, "PBE0-D3(BJ)": 1.18, "r²SCAN-D4": 1.21, "B2GP-PLYP-D3(BJ)": 1.23, "CCSD(T)": 1.24}, {"member": "e⁻ + GeH3(OH) → GeH2(OH)⁻ + H", "ωB97M-V": 1.76, "PBE0-D3(BJ)": 1.75, "r²SCAN-D4": 1.77, "B2GP-PLYP-D3(BJ)": 1.84, "CCSD(T)": 1.86}], "agreement": {"margin": 0.05, "all methods": {"on_each_member's_sign": {"agree": 3, "disagree": 0}, "on_each_pair's_order": {"agree": 3, "disagree": 0}}, "PBE0-D3(BJ) against ωB97M-V": {"on_each_member's_sign": {"agree": 3, "disagree": 0}, "on_each_pair's_order": {"agree": 3, "disagree": 0}, "mean_difference": -0.09, "mean_absolute_difference_as_percent_of_the_mean_size": 5.1, "mean_absolute_difference_in_changes_between_members_as_percent_of_their_mean_size": 20.0}, "r²SCAN-D4 against ωB97M-V": {"on_each_member's_sign": {"agree": 3, "disagree": 0}, "on_each_pair's_order": {"agree": 3, "disagree": 0}, "mean_difference": -0.0833, "mean_absolute_difference_as_percent_of_the_mean_size": 5.1, "mean_absolute_difference_in_changes_between_members_as_percent_of_their_mean_size": 24.5}, "B2GP-PLYP-D3(BJ) against ωB97M-V": {"on_each_member's_sign": {"agree": 3, "disagree": 0}, "on_each_pair's_order": {"agree": 3, "disagree": 0}, "mean_difference": 0.01, "mean_absolute_difference_as_percent_of_the_mean_size": 3.2, "mean_absolute_difference_in_changes_between_members_as_percent_of_their_mean_size": 13.6}, "CCSD(T) against ωB97M-V": {"on_each_member's_sign": {"agree": 3, "disagree": 0}, "on_each_pair's_order": {"agree": 3, "disagree": 0}, "mean_difference": 0.0333, "mean_absolute_difference_as_percent_of_the_mean_size": 3.0, "mean_absolute_difference_in_changes_between_members_as_percent_of_their_mean_size": 11.8}}}]}